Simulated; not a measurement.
{"formula": "Zr2Mo3Cr", "space_group": "R-3m", "property": "magnetic moments under pressure", "method": {"name": "r²SCAN, from cells of slightly less and more volume with the shape and atoms relaxed, at 0 K", "program": "dft", "known_error": "In our tests of r²SCAN on three strongly magnetic metals, the net moment's fall with pressure was within 12% of the measured one in two of them, but three times too small in YFe₂, and in 29 crystals whose d ln m/d ln V was 1 or more, another meta-GGA found no magnetic order in half, and typically differed by a factor of two in the rest."}, "notes": ["The remaining notes are on the crystal's structure and ground state.", "r²SCAN puts the magnetic metals Cr, Fe and Co too low in energy beside many of their compounds, so one that has been made can seem unstable, most of all where that element is among its competing phases.", "r²SCAN can give a metal moments that are too large, or that the real one lacks, and can choose the wrong order."], "values": {"log_moment_slope_with_log_volume": 2.54, "hydrostatic_bulk_modulus_GPa": 169}, "structure": {"cell": {"a": 5.25, "c": 13.356}, "sites": [["Zr", "6c", 0, 0, 0.3753], ["Mo", "9d", 0.5, 0, 0.5], ["Cr", "3a", 0, 0, 0]], "relaxed_in": "r²SCAN", "starting_structure": "a calculated one from the Alexandria database"}, "ground_state": {"method": "r²SCAN", "program": "dft", "energy_above_hull_meV_per_atom": 35, "magnetic_order": "antiferromagnetic"}, "notes_on_the_results": {"notes": ["With 2% less and more volume (steps of 0.02 in ln V), and the shape and atoms relaxed, in the same magnetic order, the pressure changes by +3.52 and −3.26 GPa, which is a bulk modulus of 169 GPa. Each 1% of volume changes a by 0.25% and c by 0.50%.", "The integral of the spin density's size, which is 0.60 μB per atom, changes by −5.23% when squeezed and by +4.93% when stretched, so d ln m/d ln V is 2.54."]}, "run_times": {"this_property": ["r²SCAN relaxation in a fixed cell, 7 runs (12 atoms, 500 k-points, spin-polarised): from 19 s (1 step) to 81 s (2 steps) on 16 vCPUs, summing to 3.5 min."]}}